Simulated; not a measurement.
{"series": "Crystals in I4/mmm with 1 Ca, 2 Ru and 2 X in the primitive cell: Hall coefficients", "what_changes": "the element X, and at times its site or the structure's type", "about": "These values are gathered from the members' own records, and the series may have further members that aren't given here. A pair of members is compared in the methods that have both. The methods disagree on it if two put it in opposite orders, each by more than any stated margin, and it's otherwise too close to tell if one is within that margin. Signs are counted likewise. A percentage is null where the mean size is within the margin. Agreement between methods doesn't show that they're right.", "quantities": [{"quantity": "the mean weak-field Hall coefficient at 295 K, for equal mean free paths, in 1e-10 m³/C", "methods_and_checks": ["Plane-wave PAW DFT, on perfect crystals at zero pressure, some of which may really be disordered, or stable only at another pressure or temperature. The main method is r²SCAN. Every method takes the main one's 0 K lattice. The transport is semiclassical, and the scattering isn't calculated: all states are assumed to have equal paths. The mean is a third of the Hall tensor's trace, and is negative for electrons. Our Hall coefficients missed their lab check, which was fixed beforehand for equal paths. In 15 nonmagnetic compounds at room temperature, two of them silicides and none an aluminide, the main method's differed from the measured ones by a median 59%, with one sign wrong, and 5 of 14 elements' signs were wrong too. For equal times the compounds' differed by 57%, with no sign wrong. With the phonons' own scattering they differed by 39%, with no sign wrong, in the 14 that gave a value. Most of the measurements are of films or were read off figures, and three doubtful ones were left out. Other studies of three of our worst misses, which we looked for only afterwards, differ from those used by up to tenfold and lie nearer to ours, so these figures may overstate our errors up to twofold."], "members": [{"member": "CaRu2P2 (I4/mmm)", "note": "In HSE06 the program warned of a possible lower state, with a gap or unpaired spins, though true metals can get that warning too. None was searched for. In r²SCAN its bands' parts of the mean Hall coefficient for equal paths nearly cancel, so unequal scattering could change even its sign.", "r²SCAN": 0.359, "PBEsol": 0.279, "LAK": 0.386, "HSE06": 0.392, "r²SCAN with spin–orbit coupling": 0.365}, {"member": "CaRu2Ge2 (I4/mmm)", "note": "In r²SCAN its ρλ differs 2.1-fold between directions, so a polycrystal's Hall coefficient can lie far from this mean.", "r²SCAN": -7.74, "PBEsol": -6.09, "LAK": -8.33, "HSE06": -9.34, "r²SCAN with spin–orbit coupling": -7.93}, {"member": "CaRu2As2 (I4/mmm)", "note": "In HSE06 the program warned of a possible lower state, with a gap or unpaired spins, though true metals can get that warning too. None was searched for. In r²SCAN its bands' parts of the mean Hall coefficient for equal paths nearly cancel, so unequal scattering could change even its sign.", "r²SCAN": 0.233, "PBEsol": 0.116, "LAK": 0.279, "HSE06": 0.312, "r²SCAN with spin–orbit coupling": 0.242}], "agreement": {"margin": 0.05, "all methods": {"on_each_member's_sign": {"agree": 3, "disagree": 0}, "on_each_pair's_order": {"agree": 3, "disagree": 0}}, "PBEsol against r²SCAN": {"on_each_member's_sign": {"agree": 3, "disagree": 0}, "on_each_pair's_order": {"agree": 3, "disagree": 0}, "mean_difference": 0.484, "mean_absolute_difference_as_percent_of_the_mean_size": 22.2, "mean_absolute_difference_in_changes_between_members_as_percent_of_their_mean_size": 21.8}, "LAK against r²SCAN": {"on_each_member's_sign": {"agree": 3, "disagree": 0}, "on_each_pair's_order": {"agree": 3, "disagree": 0}, "mean_difference": -0.172, "mean_absolute_difference_as_percent_of_the_mean_size": 8.0, "mean_absolute_difference_in_changes_between_members_as_percent_of_their_mean_size": 7.9}, "HSE06 against r²SCAN": {"on_each_member's_sign": {"agree": 3, "disagree": 0}, "on_each_pair's_order": {"agree": 3, "disagree": 0}, "mean_difference": -0.496, "mean_absolute_difference_as_percent_of_the_mean_size": 20.5, "mean_absolute_difference_in_changes_between_members_as_percent_of_their_mean_size": 20.7}, "r²SCAN with spin–orbit coupling against r²SCAN": {"on_each_member's_sign": {"agree": 3, "disagree": 0}, "on_each_pair's_order": {"agree": 3, "disagree": 0}, "mean_difference": -0.0583, "mean_absolute_difference_as_percent_of_the_mean_size": 2.5, "mean_absolute_difference_in_changes_between_members_as_percent_of_their_mean_size": 2.5}}}, {"quantity": "the mean weak-field Hall coefficient at 295 K, for equal relaxation times, in 1e-10 m³/C", "methods_and_checks": ["Plane-wave PAW DFT, on perfect crystals at zero pressure, some of which may really be disordered, or stable only at another pressure or temperature. The main method is r²SCAN. Every method takes the main one's 0 K lattice. The transport is semiclassical, and the scattering isn't calculated: all states are assumed to have equal times. The mean is a third of the Hall tensor's trace, and is negative for electrons. Our Hall coefficients missed their lab check, which was fixed beforehand for equal paths. In 15 nonmagnetic compounds at room temperature, two of them silicides and none an aluminide, the main method's differed from the measured ones by a median 59%, with one sign wrong, and 5 of 14 elements' signs were wrong too. For equal times the compounds' differed by 57%, with no sign wrong. With the phonons' own scattering they differed by 39%, with no sign wrong, in the 14 that gave a value. Most of the measurements are of films or were read off figures, and three doubtful ones were left out. Other studies of three of our worst misses, which we looked for only afterwards, differ from those used by up to tenfold and lie nearer to ours, so these figures may overstate our errors up to twofold."], "members": [{"member": "CaRu2P2 (I4/mmm)", "note": "In HSE06 the program warned of a possible lower state, with a gap or unpaired spins, though true metals can get that warning too. None was searched for. In r²SCAN its bands' parts of the mean Hall coefficient for equal paths nearly cancel, so unequal scattering could change even its sign.", "r²SCAN": 1.69, "PBEsol": 1.7, "LAK": 1.68, "HSE06": 1.56, "r²SCAN with spin–orbit coupling": 1.72}, {"member": "CaRu2Ge2 (I4/mmm)", "note": "In r²SCAN its ρλ differs 2.1-fold between directions, so a polycrystal's Hall coefficient can lie far from this mean.", "r²SCAN": -5.88, "PBEsol": -5.11, "LAK": -5.5, "HSE06": -8.3, "r²SCAN with spin–orbit coupling": -5.92}, {"member": "CaRu2As2 (I4/mmm)", "note": "In HSE06 the program warned of a possible lower state, with a gap or unpaired spins, though true metals can get that warning too. None was searched for. In r²SCAN its bands' parts of the mean Hall coefficient for equal paths nearly cancel, so unequal scattering could change even its sign.", "r²SCAN": 2.0, "PBEsol": 1.99, "LAK": 1.97, "HSE06": 1.86, "r²SCAN with spin–orbit coupling": 2.02}], "agreement": {"margin": 0.05, "all methods": {"on_each_member's_sign": {"agree": 3, "disagree": 0}, "on_each_pair's_order": {"agree": 3, "disagree": 0}}, "PBEsol against r²SCAN": {"on_each_member's_sign": {"agree": 3, "disagree": 0}, "on_each_pair's_order": {"agree": 3, "disagree": 0}, "mean_difference": 0.257, "mean_absolute_difference_as_percent_of_the_mean_size": 8.3, "mean_absolute_difference_in_changes_between_members_as_percent_of_their_mean_size": 9.9}, "LAK against r²SCAN": {"on_each_member's_sign": {"agree": 3, "disagree": 0}, "on_each_pair's_order": {"agree": 3, "disagree": 0}, "mean_difference": 0.113, "mean_absolute_difference_as_percent_of_the_mean_size": 4.4, "mean_absolute_difference_in_changes_between_members_as_percent_of_their_mean_size": 5.2}, "HSE06 against r²SCAN": {"on_each_member's_sign": {"agree": 3, "disagree": 0}, "on_each_pair's_order": {"agree": 3, "disagree": 0}, "mean_difference": -0.897, "mean_absolute_difference_as_percent_of_the_mean_size": 28.1, "mean_absolute_difference_in_changes_between_members_as_percent_of_their_mean_size": 29.1}, "r²SCAN with spin–orbit coupling against r²SCAN": {"on_each_member's_sign": {"agree": 3, "disagree": 0}, "on_each_pair's_order": {"agree": 3, "disagree": 0}, "mean_difference": 0.00333, "mean_absolute_difference_as_percent_of_the_mean_size": 0.9, "mean_absolute_difference_in_changes_between_members_as_percent_of_their_mean_size": 0.9}}}, {"quantity": "the transverse magnetoresistance at 295 K, in 10 T and for a path of 10 nm, in %", "methods_and_checks": ["Plane-wave PAW DFT, on perfect crystals at zero pressure, some of which may really be disordered, or stable only at another pressure or temperature. The main method is r²SCAN. Every method takes the main one's 0 K lattice. The transport is semiclassical, and the scattering isn't calculated: all states are assumed to have equal paths. It's a mean over three axes at right angles, and has no lab check."], "members": [{"member": "CaRu2P2 (I4/mmm)", "note": "In HSE06 the program warned of a possible lower state, with a gap or unpaired spins, though true metals can get that warning too. None was searched for.", "r²SCAN": 0.36, "PBEsol": 0.38, "LAK": 0.36, "HSE06": 0.34, "r²SCAN with spin–orbit coupling": 0.35}, {"member": "CaRu2Ge2 (I4/mmm)", "r²SCAN": 1.4, "PBEsol": 1.4, "LAK": 1.4, "HSE06": 1.3, "r²SCAN with spin–orbit coupling": 1.3}, {"member": "CaRu2As2 (I4/mmm)", "note": "In HSE06 the program warned of a possible lower state, with a gap or unpaired spins, though true metals can get that warning too. None was searched for.", "r²SCAN": 0.39, "PBEsol": 0.41, "LAK": 0.38, "HSE06": 0.35, "r²SCAN with spin–orbit coupling": 0.37}], "agreement": {"margin": 0.01, "all methods": {"on_each_member's_sign": {"agree": 3, "disagree": 0}, "on_each_pair's_order": {"agree": 2, "disagree": 0, "too_close_to_tell": 1}}, "PBEsol against r²SCAN": {"on_each_member's_sign": {"agree": 3, "disagree": 0}, "on_each_pair's_order": {"agree": 3, "disagree": 0}, "mean_difference": 0.0133, "mean_absolute_difference_as_percent_of_the_mean_size": 1.9, "mean_absolute_difference_in_changes_between_members_as_percent_of_their_mean_size": 1.9}, "LAK against r²SCAN": {"on_each_member's_sign": {"agree": 3, "disagree": 0}, "on_each_pair's_order": {"agree": 3, "disagree": 0}, "mean_difference": -0.00333, "mean_absolute_difference_as_percent_of_the_mean_size": 0.5, "mean_absolute_difference_in_changes_between_members_as_percent_of_their_mean_size": 1.0}, "HSE06 against r²SCAN": {"on_each_member's_sign": {"agree": 3, "disagree": 0}, "on_each_pair's_order": {"agree": 2, "disagree": 0, "too_close_to_tell": 1}, "mean_difference": -0.0533, "mean_absolute_difference_as_percent_of_the_mean_size": 7.4, "mean_absolute_difference_in_changes_between_members_as_percent_of_their_mean_size": 7.7}, "r²SCAN with spin–orbit coupling against r²SCAN": {"on_each_member's_sign": {"agree": 3, "disagree": 0}, "on_each_pair's_order": {"agree": 3, "disagree": 0}, "mean_difference": -0.0433, "mean_absolute_difference_as_percent_of_the_mean_size": 6.0, "mean_absolute_difference_in_changes_between_members_as_percent_of_their_mean_size": 8.7}}}]}